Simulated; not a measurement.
{"formula": "Ba3Mn2ZrO9", "space_group": "P6_3/mmc", "property": "altermagnetism and spin splitting", "method": {"name": "r²SCAN+U (U = 1.7 eV on Mn)", "program": "dft", "known_error": "Its classing of a given order agreed with a second analysis for all 137 antiferromagnets in our tests, so it is as sure as the calculated order and structure."}, "notes": ["These values belong to the calculated collinear order, which may well not be the real one, and another order would have others.", "The remaining notes are on the crystal's structure and ground state.", "In our tests on oxides, the gap in r²SCAN with a U missed measured ones by 0.5 eV on average, and was about as often too wide as too narrow.", "r²SCAN+U can choose the wrong magnetic order, or give one to a crystal that really has none."], "structure": {"cell": {"a": 5.741, "c": 14.043}, "sites": [["Ba", "2b", 0, 0, 0.25], ["Ba", "4f", "1/3", "2/3", 0.0951], ["Mn", "4f", "1/3", "2/3", 0.6591], ["Zr", "2a", 0, 0, 0], ["O", "6h", 0.5219, 0.0438, 0.25], ["O", "12k", 0.1728, 0.3456, 0.5849]], "relaxed_in": "r²SCAN+U (U = 1.7 eV on Mn)", "starting_structure": "a guess, made by putting other elements into another crystal's structure, and relaxing or resizing it with learned potentials"}, "values": {"is_altermagnet": false, "largest_spin_moment_within_a_sphere_μB": 2.59, "best_other_order_less_best_altermagnet_meV_per_magnetic_atom": -8.6}, "ground_state": {"method": "r²SCAN+U", "program": "dft", "energy_above_hull_meV_per_atom": 1, "magnetic_order": "antiferromagnetic"}, "notes_on_the_results": {"notes": ["In the calculated order, spins are opposed in all of the Mn–Mn pairs at 2.55 Å. The real crystal's pattern can be another.", "It isn't an altermagnet, since an inversion takes one spin's atoms to the other's, which makes the two spins' bands the same at every k-point. Of the orders that were searched, the best altermagnet lies 8.6 meV per Mn higher. That compares the best order of each sort on the structure and k-points of the search's rougher runs, and so leaves out what each gains by relaxing."]}}